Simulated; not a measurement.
{"formula": "NaCuMnTe3", "space_group": "P2_1/m", "property": "magnetic ground state among collinear orders", "method": {"name": "r²SCAN+rVV10", "program": "dft", "known_error": "On metals of V to Ni other than oxides and halides in our tests, it told rightly whether a magnet has a net moment or is an antiferromagnet in 82 of 96, made strong magnets' net moments 14% too large on average, and gave moments to 13 of 22 that have no magnetic order. Its competing phases and elements may have used any of our builds. Put on one zero, their energies agreed within 0.13 meV per atom in nine of ten, but about one magnetic run in fifty ended in another state."}, "notes": ["The moments are spins alone, and a site's is that within a sphere whose radius is about 0.4 of its atom's shortest bond.", "A label such as Te1 counts that element's sites, in the structure's order.", "The values with spin–orbit coupling rest on a further run, with no atom moved and the spins started along c. All the others leave it out.", "The polarisation is averaged over about 0.1 eV.", "Moments that are too large can reverse the polarisation's sign, as they do in iron.", "In our tests, without rVV10, r²SCAN made most magnetic metals' net moments too large, a few by over half. A weak moment can be several times too large, and even a large one may not be real."], "caution": "Some of these results are doubtful; see the notes after them.", "values": {"magnetic_order": "ferromagnetic", "kind_of_order_is_decided_in_this_method": true, "net_moment_μB_per_formula_unit": 3.29, "magnetisation_T": 0.25, "site_moments_μB": {"Cu": -0.04, "Mn": 3.83, "Te1": -0.14, "Te2": -0.19, "Te3": -0.07}, "spin_polarisation_at_fermi_level_percent": 53, "with_spin_orbit": {"sizes_of_spin_moments_μB": {"Mn": 3.85, "Te": {"from": 0.06, "to": 0.18}}, "net_spin_moment_μB_per_formula_unit": 3.37}, "without_it_on_the_same_k_points": {"sizes_of_spin_moments_μB": {"Mn": 3.83, "Te": {"from": 0.06, "to": 0.19}}, "net_spin_moment_μB_per_formula_unit": 3.31}, "list_of_orders": [{"order": "parallel spins", "energy_meV_per_magnetic_atom": 0}, {"order": "spins opposed in none of the Mn–Mn pairs at 3.99 Å, none at 4.07 Å, none at 7.10 Å and all at 7.50 Å", "energy_meV_per_magnetic_atom": 16.1}, {"order": "spins opposed in none of the Mn–Mn pairs at 3.99 Å, half at 4.07 Å, none at 7.10 Å and all at 7.50 Å", "energy_meV_per_magnetic_atom": 31}, {"order": "spins opposed in none of the Mn–Mn pairs at 3.99 Å, all at 4.07 Å, none at 7.10 Å and all at 7.50 Å", "energy_meV_per_magnetic_atom": 48}, {"order": "spins opposed in all of the Mn–Mn pairs at 3.99 Å, half at 4.07 Å, half at 7.10 Å and half at 7.50 Å", "energy_meV_per_magnetic_atom": 70}]}, "structure": {"cell": {"a": 8.413, "b": 3.994, "c": 9.321, "beta": 105.52}, "sites": [["Na", "2e", 0.197, 0.25, 0.2587], ["Cu", "2e", 0.0683, 0.25, 0.5827], ["Mn", "2e", 0.6763, 0.25, 0.1554], ["Te", "2e", 0.111, 0.25, 0.8744], ["Te", "2e", 0.5535, 0.25, 0.85], ["Te", "2e", 0.7496, 0.25, 0.4602]], "relaxed_in": "r²SCAN+rVV10", "starting_structure": "a calculated one from the Alexandria database"}, "ground_state": {"method": "r²SCAN+rVV10", "program": "dft", "energy_above_hull_meV_per_atom": 29}, "notes_on_the_results": {"notes": ["By their coarse meshes of k-points, the list's energies can be several meV off.", "This is the lowest state found from ten collinear starts. The list's distances and energies, per Mn, are from rougher runs with fewer k-points, on the structure relaxed from parallel spins. With the two compared states relaxed and with the full k-points, the best other state lies 17.0 meV per Mn higher. The list leaves out further states, from +52 up."]}}